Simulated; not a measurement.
{"formula": "TlLa(SO3)2", "space_group": "C2/c", "property": "electric field gradients and quadrupole couplings", "method": {"name": "r²SCAN", "program": "dft", "known_error": "In our tests on 74 crystals, 83 quadrupole couplings of various elements lay typically 10% from the measured ones, and within 25% four times in five, though small ones can be far off."}, "notes": ["The gradients are for atoms at rest. Vzz is the tensor's principal value of largest size. A coupling is the size of eQVzz/h, for the isotope's tabulated quadrupole moment Q (Stone, IAEA, INDC(NDS)-0833, 2021). A site's number counts its element's sites in the structure's order.", "Spin–orbit coupling is left out, which can move the gradients at and beside Tl. In our tests it moved some heavy elements' by next to nothing, and Bi's in Bi₂Se₃ by over half.", "We haven't compared a gradient at Tl with measurement, so the known error doesn't cover it.", "The remaining notes are on the crystal's structure and ground state.", "The gap in r²SCAN is typically 20 to 30% too narrow, by our tests.", "With spin–orbit coupling a gap in r²SCAN is usually too narrow, so it needn't be nearer the real one than the gap without."], "caution": "Some of these results are doubtful; see the notes after them.", "structure": {"cell": {"a": 9.139, "b": 10.106, "c": 8.314, "beta": 116.07}, "sites": [["Tl", "4e", 0, 0.1432, 0.25], ["La", "4e", 0, 0.55, 0.25], ["S", "8f", 0.2118, 0.1253, 0.7712], ["O", "8f", 0.1127, 0.3976, 0.0773], ["O", "8f", 0.189, 0.2743, 0.7599], ["O", "8f", 0.2374, 0.0836, 0.6083]], "relaxed_in": "r²SCAN", "starting_structure": "a calculated one from the Alexandria database"}, "values": {"sites": {"Tl": {"Vzz_1e21_V_per_m2": -5.11, "asymmetry": 0.92}, "La": {"Vzz_1e21_V_per_m2": -4.76, "asymmetry": 0.3, "Vzz_axis": "at 69° to its shortest bond (to O)", "isotope": "139La", "quadrupole_coupling_size_MHz": 23.7, "highest_NQR_line_MHz": 5.04}, "S": {"Vzz_1e21_V_per_m2": -20.3, "asymmetry": 0.12, "isotope": "33S", "quadrupole_coupling_size_MHz": 34.1, "highest_NQR_line_MHz": 17.1}, "O1": {"Vzz_1e21_V_per_m2": 12.0, "asymmetry": 0.07, "isotope": "17O", "quadrupole_coupling_size_MHz": 7.4, "highest_NQR_line_MHz": 2.22}, "O2": {"Vzz_1e21_V_per_m2": 11.9, "asymmetry": 0.06, "isotope": "17O", "quadrupole_coupling_size_MHz": 7.34, "highest_NQR_line_MHz": 2.2}, "O3": {"Vzz_1e21_V_per_m2": 11.8, "asymmetry": 0.19, "isotope": "17O", "quadrupole_coupling_size_MHz": 7.32, "highest_NQR_line_MHz": 2.18}}}, "ground_state": {"method": "r²SCAN", "program": "dft", "energy_above_hull_meV_per_atom": 100, "magnetic_order": "none"}, "notes_on_the_results": {"notes": ["Where the asymmetry is near 1, Vzz's sign and axis say little."]}, "run_times": {"this_property": ["r²SCAN single point with electric field gradients (20 atoms, 128 k-points): 11 s on 16 vCPUs (Intel Xeon)."]}}